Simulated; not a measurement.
{"material": "amorphous GeO₂", "defect": "interstitial Cl", "method": "These results are calculated by density functional theory, in the hybrid HSE06 unless a key names another functional. The film is modelled by 6 periodic cells, with no surface, which were chosen from 11 for a low energy and a wide gap. First the learned potential PET-MAD-S 1.6 quenched them from the melt at about 60 K/ps, with springs to keep hot anions from pairing. r²SCAN then aged each by keeping whichever of over 100 local disturbances lowered it, and r²SCAN+rVV10 relaxed it to zero stress. Plain r²SCAN then relaxed its atoms once more. Each site is a random hollow of a cell. The film only relaxes about the defect, and isn't melted or annealed with it, so an impurity that was there during growth may be bonded otherwise. The search can move the defect by a bond or more, and to another place at each charge. Our plane-wave PAW DFT code relaxed each charge at fixed volume and spin, first in r²SCAN (500 eV) from distorted starts and from the neighbouring charges' structures, and then in HSE06 (450 eV) from the best of those, at the k-point (¼, ¼, ¼), with Γ too for the band edges. Spin–orbit coupling and zero-point motion are left out. Charged cells have Kumagai and Oba's correction, and vertical levels that of Gake et al., both in our own code, with the film's dielectric constants from perturbation theory in r²SCAN, at Γ in one to three of its cells.", "known_error": "In our tests, mostly on vacancies, H and main-group guests in oxides and nitrides, a site's thermodynamic level in HSE06 moved by 0.05 eV in VASP at the same structures (root mean square), by 0.2 in a cell four times as large, and by 0.2 with 60% more starts, which moved a mean of six sites by 0.1. Most hardly moved, and a few by 1 eV or more. Those starts moved HSE06's vertical levels by 0.4 eV, and formation energies in both HSE06 and r²SCAN by 0.2, apart from two sites in Si₃N₄. Where we compared them, HSE06's gaps of such cells lay from about 1.5 eV under measured ones (SiO₂ and AlN) to about 1 over (Nb₂O₅), so whether a level near an edge is in a real film's gap isn't settled.", "check_against_measurements": "In HSE06, eleven vertical levels in amorphous oxides were 0.9 eV from measured absorption, photoemission and detrapping energies (root mean square), which misses our bar of 0.6, though an absorption also has the attraction that these leave out. The error in a change was 1.2 eV, against 2.1 for predicting none. HSE06's thermodynamic levels in two silicate glasses failed against redox potentials in melts: under 80% of pairs were in order, and changes were worse than predicting none. A melt compensates each charge and these cells don't, and the errors follow the defect's charge, by about 1 eV for each unit.", "definitions": "A level is the Fermi level at which two relaxed charges are equal in energy, whatever barrier lies between them. A vertical level keeps the atoms of its first charge, and has no attraction between electron and hole. Each method's edges are its own highest filled and lowest empty levels of the same cell with nothing added. They can be tail states, and they and the film's own traps can lie on the miscoordinated atoms that a fast quench leaves. U is the level at which a charge gains an electron less that at which it loses one. It is given only at sites where every carrier is on or beside the defect, so its mean needn't be the difference of the mean levels. A carrier counts as spread if under about half of it lies in a sphere of 15 atoms' volume. So small a cell can't hold a shallow, hydrogen-like state. A state with no unpaired electron is spin-restricted. Each method has its own state of each charge, which is the lowest that it found, except that one with a spread carrier has to be 0.7 eV lower to count, and one with a carrier trapped elsewhere 0.5 eV. Charges that weren't tried can be lower, as the film itself can trap further carriers. A bond is any contact within 0.45 Å of the covalent radii's sum that no third atom bridges at over 80°. Formation energies have the Fermi level at the method's own valence edge, and exchange atoms with Cl₂ molecules. They leave out what the glass itself gained, where undoing the defect shows a gain. An atom's spin or share is that in its Voronoi cell.", "charges_tried": ["+1", "0", "−1"], "site": "1 of 6", "place_angstrom": [4.56, 3.04, 4.34], "the_host_cells_atoms_by_number_of_bonds_in_r2scan": {"Ge": {"4": 36}, "O": {"2": 72}}, "structure_before_relaxing_made_from_the_r2scan_host": {"lattice_angstrom": [[11.444, -0.068, -0.373], [-0.068, 12.42, 0.459], [-0.373, 0.459, 12.699]], "positions_angstrom": {"Ge1": [3.76, 1.46, 8.54], "Ge2": [0.64, 10.19, 10.14], "Ge3": [9.76, 11.11, 5.65], "Ge4": [7.08, 12.01, 9.67], "Ge5": [5.91, 4.74, 8.58], "Ge6": [6.96, 0.12, 1.42], "Ge7": [3.32, 8.8, 7.38], "Ge8": [0.88, 7.41, 3.14], "Ge9": [10.49, 8.45, 7.55], "Ge10": [5.76, 1.45, 11.22], "Ge11": [6.03, 5.96, 5.7], "Ge12": [4.54, 4.21, 11.34], "Ge13": [0.27, 11.69, 3.42], "Ge14": [8.16, 3.76, 5.12], "Ge15": [1.44, 3.83, 12.11], "Ge16": [4.86, 7.42, 12.42], "Ge17": [2.68, 9.98, 2.54], "Ge18": [5.54, 9.24, 9.69], "Ge19": [11.09, 4.19, 6.23], "Ge20": [-0.17, 1.21, 6.78], "Ge21": [9.24, 10.26, 10.93], "Ge22": [9.39, 7.96, 2.38], "Ge23": [6.57, 2.08, 7.36], "Ge24": [7.41, 10.18, 3.67], "Ge25": [11.04, 1.77, 0.88], "Ge26": [1.26, 6.89, 6.11], "Ge27": [7.54, 7.35, 8.1], "Ge28": [8.21, 2.91, 2.11], "Ge29": [0.89, 6.27, 0.23], "Ge30": [9.81, 11.58, 0.73], "Ge31": [2.2, 9.34, 12.5], "Ge32": [4.9, 8.51, 4.62], "Ge33": [7.41, 5.89, 1.35], "Ge34": [0.74, 2.91, 9.08], "Ge35": [9.13, 7.42, 12.09], "Ge36": [1.94, 11.64, 7.79], "O37": [2.0, 11.35, 3.38], "O38": [0.73, 11.54, 9.04], "O39": [10.75, 7.72, 3.42], "O40": [8.85, 8.56, 10.79], "O41": [8.56, 11.0, 12.35], "O42": [9.99, 7.98, 0.74], "O43": [-0.13, 2.69, 5.87], "O44": [2.2, 10.05, 10.9], "O45": [10.34, 1.03, 12.32], "O46": [4.0, 8.82, 8.98], "O47": [7.2, 0.84, 10.44], "O48": [-0.19, 7.68, 6.62], "O49": [9.27, 7.39, 8.2], "O50": [3.12, 3.36, 11.92], "O51": [4.82, 2.18, 7.36], "O52": [8.93, 3.19, 3.67], "O53": [0.53, 3.16, 10.78], "O54": [8.59, 9.48, 2.59], "O55": [8.43, 6.52, 2.62], "O56": [9.79, 12.65, 6.44], "O57": [5.65, 8.4, 11.22], "O58": [6.99, 0.42, 7.7], "O59": [0.75, 5.27, 5.72], "O60": [0.22, 4.37, 8.26], "O61": [11.0, 10.74, 1.7], "O62": [6.97, 1.68, 2.2], "O63": [11.59, 8.7, 8.89], "O64": [5.23, 5.09, 7.0], "O65": [6.9, 4.88, 4.66], "O66": [10.4, 6.26, 11.86], "O67": [4.81, 5.71, 12.12], "O68": [1.22, 12.79, 6.71], "O69": [9.61, 2.77, 1.06], "O70": [6.83, 8.86, 8.59], "O71": [6.88, 6.09, 9.13], "O72": [2.57, 7.23, 7.22], "O73": [4.83, 6.77, 4.71], "O74": [4.55, 9.16, 6.2], "O75": [8.69, -0.15, 1.33], "O76": [0.0, 0.98, 2.76], "O77": [1.9, 7.39, 4.55], "O78": [6.58, 8.83, 4.34], "O79": [4.05, 9.3, 3.34], "O80": [2.1, 10.03, 7.13], "O81": [0.99, 2.8, 0.84], "O82": [7.37, 2.39, 5.86], "O83": [7.71, 6.5, 12.42], "O84": [2.35, 2.47, 8.58], "O85": [0.73, 8.37, 12.38], "O86": [6.99, 3.35, 8.51], "O87": [9.37, 4.56, 6.12], "O88": [4.39, 1.25, 10.16], "O89": [9.79, 9.9, 6.9], "O90": [6.29, 11.24, 2.87], "O91": [8.56, 11.1, 9.56], "O92": [7.15, 7.08, 6.42], "O93": [11.1, 10.93, 4.53], "O94": [5.89, 3.14, 11.66], "O95": [1.48, 8.75, 2.23], "O96": [4.52, 4.48, 9.6], "O97": [3.01, 10.24, 0.84], "O98": [10.94, 10.61, 10.99], "O99": [3.29, 8.02, 12.79], "O100": [8.21, 11.12, 4.89], "O101": [0.92, 6.08, 1.99], "O102": [5.96, 0.07, 0.0], "O103": [3.44, 12.25, 8.41], "O104": [5.73, 10.94, 10.03], "O105": [7.15, 4.21, 1.62], "O106": [1.58, 5.57, 12.19], "O107": [-0.32, 1.65, 8.48], "O108": [6.05, 6.98, 1.27], "Cl109": [4.56, 3.04, 4.34]}}, "gap_in_hse06_ev": 5.41, "gap_in_r2scan_ev": 4.13, "levels": [{"charges": "+1/0", "above_valence_edge_in_hse06_ev": 2.18, "below_conduction_edge_in_hse06_ev": 3.23, "above_valence_edge_in_r2scan_ev": 1.22}, {"charges": "0/−1", "above_valence_edge_in_hse06_ev": 2.32, "below_conduction_edge_in_hse06_ev": 3.09, "above_valence_edge_in_r2scan_ev": 1.38}], "vertical_levels": [{"from_charge": "0", "to_charge": "−1", "above_valence_edge_in_hse06_ev": 4.92, "below_conduction_edge_in_hse06_ev": 0.49}], "u_by_charge_in_hse06_ev": {"0": 0.14}, "states_in_hse06": [{"charge": "+1", "unpaired_electrons": 0, "carriers": "on or beside the defect", "lowest_of_the_charges_tried_at_fermi_levels": "below 2.18 eV", "formation_energy_in_hse06_ev": -0.99, "formation_energy_in_r2scan_ev": -0.2, "correction_included_in_hse06_ev": 0.43, "bonds_of_the_added_Cl": "O at 1.69 Å", "new_bonds_between_anions": ["O62–Cl109 at 1.69 Å"], "unpaired_electrons_tried_in_either_method": [0, 2], "starts": {"HSE06": 2, "r²SCAN": 30}, "largest_force_ev_per_angstrom": 0.014, "relaxed_positions_of_atoms_that_moved_over_0.15_angstrom": {"Ge6": [6.95, -0.06, 1.26], "Ge28": [8.34, 3.03, 2.09], "O75": [8.66, 0.01, 1.18], "O95": [1.39, 8.82, 2.35], "Cl109": [5.51, 2.06, 2.83]}}, {"charge": "0", "unpaired_electrons": 1, "carriers": "on or beside the defect", "lowest_of_the_charges_tried_at_fermi_levels": "above 2.18 eV and below 2.32 eV", "formation_energy_in_hse06_ev": 1.19, "formation_energy_in_r2scan_ev": 1.02, "bonds_of_the_added_Cl": "none", "atoms_with_most_spin": [{"atom": "Cl109", "spin": 0.9}], "other_minima": [{"uncorrected_energy_over_this_in_hse06_ev": 0.07, "unpaired_electrons": 1}], "unpaired_electrons_tried_in_either_method": [1], "starts": {"HSE06": 2, "r²SCAN": 32}, "largest_force_ev_per_angstrom": 0.004, "relaxed_positions_of_atoms_that_moved_over_0.15_angstrom": {"Cl109": [4.5, 2.07, 2.94]}}, {"charge": "−1", "unpaired_electrons": 0, "lowest_of_the_charges_tried_at_fermi_levels": "above 2.32 eV", "formation_energy_in_hse06_ev": 3.51, "formation_energy_in_r2scan_ev": 2.4, "correction_included_in_hse06_ev": 0.12, "bonds_of_the_added_Cl": "Ge at 2.14 Å", "unpaired_electrons_tried_in_either_method": [0], "starts": {"HSE06": 2, "r²SCAN": 21}, "largest_force_ev_per_angstrom": 0.013, "relaxed_positions_of_atoms_that_moved_over_0.15_angstrom": {"Ge2": [0.67, 10.16, 9.99], "Ge6": [6.13, 0.51, 1.81], "Ge7": [3.5, 8.87, 7.18], "Ge8": [0.94, 7.21, 3.14], "Ge10": [5.65, 1.4, 11.37], "Ge17": [2.5, 9.89, 2.53], "Ge22": [9.4, 7.85, 2.68], "Ge24": [7.55, 10.49, 3.45], "Ge30": [9.54, 11.48, 1.0], "Ge32": [5.04, 8.61, 4.37], "Ge35": [9.1, 7.52, 12.29], "Ge36": [2.05, 11.66, 7.64], "O38": [0.8, 11.43, 8.84], "O39": [10.77, 7.02, 3.38], "O40": [8.99, 8.59, 10.91], "O42": [9.81, 8.07, 0.97], "O45": [9.75, 1.11, 12.68], "O46": [4.12, 8.9, 8.8], "O47": [7.11, 0.76, 10.66], "O48": [-0.07, 7.79, 6.49], "O53": [0.51, 2.92, 10.83], "O54": [9.05, 9.35, 3.41], "O55": [8.21, 6.57, 2.77], "O58": [6.99, 0.48, 7.87], "O59": [0.84, 5.22, 5.99], "O60": [0.08, 4.26, 8.41], "O62": [7.59, 1.49, 1.75], "O64": [5.2, 5.24, 6.98], "O66": [10.29, 6.27, 12.13], "O69": [9.85, 3.11, 1.25], "O72": [2.68, 7.33, 7.13], "O73": [5.0, 6.86, 4.55], "O74": [4.75, 9.18, 6.01], "O75": [8.2, -1.04, 1.53], "O77": [1.99, 7.14, 4.51], "O78": [6.6, 9.02, 3.79], "O79": [3.85, 9.13, 3.24], "O80": [2.33, 10.14, 6.89], "O81": [1.04, 2.57, 0.83], "O83": [7.64, 6.62, 12.53], "O90": [6.04, 11.54, 3.29], "O95": [1.16, 8.78, 2.46], "O97": [2.8, 10.11, 0.81], "O98": [11.03, 10.64, 10.86], "O99": [3.21, 7.94, 12.64], "O100": [8.16, 11.29, 4.91], "O101": [1.27, 6.01, 1.91], "O102": [5.67, 0.11, 0.15], "O106": [1.4, 5.44, 12.03], "O107": [-0.24, 1.5, 8.5], "Cl109": [4.58, 1.78, 2.56]}}]}